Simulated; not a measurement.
{"formula": "TbHoO2Br2", "space_group": "P4mm", "property": "one free layer's structure and bands, and the energy to peel it off the crystal", "method": {"name": "r²SCAN+rVV10, with HSE06 for the gap that is marked so", "program": "our DFT code", "known_error": "In our tests its exfoliation energies lay within the wide scatter of measurements for three crystals and 35% under the one measurement for a fourth, the gaps of 11 monolayers were on average a fifth narrower than tunnelling spectra give on a substrate (which itself narrows them), and the ionisation energies of three dichalcogenides were within 0.15 eV of the usual values on a substrate, so that with the narrow gaps their affinities came out 0.4 to 0.6 eV too large, while wide-gap BN's ionisation energy was 1.5 eV too small. Those tests were all without HSE06."}, "notes": ["The layer is polar, so its ionisation energies and affinities are for its lower face and then its upper one, by the heights in its structure.", "The layer's values leave out spin–orbit coupling.", "The shortest contact between the crystal's layers is Br–Br.", "The layer was relaxed with about 14 Å of vacuum between its images, keeping its symmetry, and wasn't tested for distortions or unstable vibrations. Its cell is converged to about 0.3% by its stress, with any steps made between relaxations in fixed cells.", "The space group and the ground state are the bulk crystal's, as are the sizes of the errors in the later notes, though their warnings about the method hold for the layer too.", "The remaining notes are on the crystal's structure and ground state.", "Tb and Ho are calculated as trivalent, with their 4f electrons held in the core, so those moments and levels are left out. Their PAW files are pslibrary's, regenerated with an added f projector that was set by agreement with VASP.", "Tb's filled 4f level can really lie above the anions' bands, and narrow the gap greatly.", "The gap in r²SCAN+rVV10 is usually too narrow, unless a real 4f level lies inside it."], "caution": "Some of these results are doubtful; see the notes after them.", "structure": {"free_layer": {"layer_group_in_its_standard_setting": "p4mm", "cell": {"a": 3.804, "b": 3.804, "gamma": 90.0}, "columns": ["element", "x", "y", "height_Å"], "atoms": [["Tb", 0.0, 0.0, -1.134], ["Ho", 0.5, 0.5, 1.14], ["O", 0.0, 0.5, 0.022], ["O", 0.5, 0.0, 0.022], ["Br", 0.5, 0.5, -2.782], ["Br", 0.0, 0.0, 2.782]], "relaxed_in": "r²SCAN+rVV10"}, "bulk_crystal": {"cell": {"a": 3.818, "c": 8.205}, "sites": [["Tb", "1a", 0, 0, 0], ["Ho", "1b", 0.5, 0.5, 0.2759], ["O", "2c", 0.5, 0, 0.1408], ["Br", "1a", 0, 0, 0.4738], ["Br", "1b", 0.5, 0.5, 0.8036]], "relaxed_in": "r²SCAN+rVV10", "starting_structure": "a calculated one from the Open Quantum Materials Database"}}, "values": {"exfoliation_energy_meV_per_Å2": 18.4, "exfoliation_energy_meV_per_atom": 45, "layer_band_gap_eV": 5.26, "layer_gap_is_direct": true, "layer_valence_top_at": "Γ", "layer_conduction_bottom_at": "Γ", "layer_band_gap_hse06_eV": 5.96, "layer_ionisation_energy_eV": [7.46, 7.62], "layer_electron_affinity_eV": [2.2, 2.36], "layer_step_in_vacuum_level_eV": 0.16, "layer_magnetic_order_without_4f_moments": "none", "layer_thickness_between_outermost_nuclei_Å": 5.56, "layer_strain_when_freed_percent": -0.4, "layer_spacing_in_the_crystal_Å": 8.2, "shortest_contact_between_layers_Å": 3.82}, "ground_state": {"method": "r²SCAN+rVV10", "program": "our DFT code", "energy_above_hull_meV_per_atom": 1, "magnetic_order_without_4f_moments": "none"}, "notes_on_the_results": {"notes": ["Where the edges lie is less sure than the gap, since other valleys may come close.", "In HSE06, by our DFT code, at the same positions and without spin–orbit coupling or a dipole correction, the layer's gap is 5.96 eV, direct or nearly so. The crystal's gap in HSE06 is 5.57 eV.", "The band edges leave out the 4f levels of Tb and Ho, which may really lie in the gap and set the ionisation energy or the affinity."]}, "run_times": {"this_property": ["Our DFT code, r²SCAN+rVV10 single point, 4 runs (6 atoms): from 7 s to 18 s (both of those: 144 k-points) on 4 vCPUs (Intel Xeon), summing to 42 s.", "Our DFT code, r²SCAN+rVV10 relaxation in a fixed cell, 3 runs (6 atoms, 36 k-points, cell with vacuum): from 12 s to 13 s (both of those: 5 steps) on 4 vCPUs (Intel Xeon), summing to 38 s.", "Our DFT code, r²SCAN+rVV10 single point with band energies, 2 runs (6 atoms, 36 k-points, cell with vacuum): 8 s (bands at 6 k-points) and 14 s (bands at 40 k-points) on 4 vCPUs (Intel Xeon).", "Our DFT code, HSE06 single point with band energies, 2 runs (6 atoms): 24 s (75 k-points, bands at 1 k-point) and 48 s (25 k-points, bands at 2 k-points, cell with vacuum) on 16 vCPUs (Intel Xeon).", "Together these used 26 vCPU-minutes."]}}